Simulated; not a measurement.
{"formula": "EuCd2P2", "space_group": "P-3m1", "property": "relaxed structure and ground state", "method": {"name": "vdW-DF2", "program": "VASP 6.6.1", "in_general": "The crystal is relaxed with density functional theory in VASP, a plane-wave PAW code, using vdW-DF2, a nonlocal van der Waals functional, with spin. DFT starts from a learned potential's guess (PET-MAD or PET-OMat) where that lies near the starting structure, and from the starting structure too where the guess goes far. A few collinear magnetic orders are tried wherever a moment survives, and the relaxation keeps the starting symmetry unless such an order lowers it. All this is at 0 K, for perfectly ordered crystals, without zero-point energy, spin–orbit coupling or a Hubbard U. VASP gives the energies, forces and stresses, and our own optimiser moves the atoms and the cell, with the stress corrected for the finite cutoff."}, "caution": "Some of these results are doubtful; see the notes after them.", "values": {"volume_Å3_per_atom": 25.71, "density_g_per_cm3": 5.67, "formation_energy_eV_per_atom": -0.592, "band_gap_eV": 0.0, "magnetic_order": "ferromagnetic", "net_spin_moment_μB_per_formula_unit": 6.95, "largest_atomic_spin_moment_μB": 6.8}, "structure": {"cell": {"a": 4.495, "c": 7.349}, "sites": [["Eu", "1a", 0, 0, 0], ["Cd", "2d", "1/3", "2/3", 0.3604], ["P", "2d", "1/3", "2/3", 0.7579]], "relaxed_in": "vdW-DF2", "starting_structure": "a calculated one from the Materials Project", "before_relaxation": {"space_group": "P-3m1", "cell": {"a": 4.34, "c": 7.133}, "sites": [["Eu", "1a", 0, 0, 0], ["Cd", "2d", "1/3", "2/3", 0.3616], ["P", "2d", "1/3", "2/3", 0.753]]}}, "notes_on_the_results": {"notes": ["Relaxed EuCd₂P₂: space group P-3m1, 5 atoms in the primitive cell, 25.71 Å³ per atom, 5.67 g/cm³", "Neighbours: Eu has 6 P at 3.15 Å and 6 Cd at 3.71 Å [EuP₆ octahedron]. Cd has 4 P (3 at 2.74 and 1 at 2.92 Å), 3 Cd at 3.31 Å and 3 Eu at 3.71 Å [CdP₄ tetrahedron]. P has 4 Cd (3 at 2.74 and 1 at 2.92 Å) and 3 Eu at 3.15 Å.", "Formation energy: −0.592 eV per atom, from bcc Eu (space group Im-3m, antiferromagnetic in vdW-DF2), hcp Cd (space group P6_3/mmc) and black P (space group Cmce; measured enthalpies usually start from red P or else from white P, which lies higher).", "Magnetism: undecided, since the lowest states are too close to rank with confidence. One has opposed spins and no net moment, and the results here are for another, which is ferromagnetic, with a net moment of 6.95 μB per formula unit (μ₀M = 0.630 T). The moments within atomic spheres, whose radii are about 0.4 of each atom's shortest bond and so grow with it, are Eu 6.80 μB.", "This is the lowest state found from five collinear starts. On the structure relaxed from parallel spins, rougher runs with fewer k-points give the states these energies in meV per Eu, by the share of Eu–Eu pairs that are opposed: parallel, 0; none at 4.49 Å and all at 7.35 Å, +1.0; 2/3 at 4.49 Å and all at 7.35 Å, +7.1; 2/3 at 4.49 Å and half at 7.35 Å, +9.9. With the full k-points, and relaxed only where that promised a gain, the best other state lies 1.5 meV per Eu higher. The list leaves out further states, from +10.4 up.", "Band gap (vdW-DF2): none, as the valence and conduction bands overlap, by at least 0.53 eV. The density of states at the Fermi level, averaged over about 0.1 eV, is 0.16 per eV per atom. Its spin polarisation is 74%, in favour of the majority spin. But vdW-DF2 puts europium's filled 4f states too high, which often closes a gap, and makes what is said of the two spins unreliable. The electrons here nearly fill whole bands, so the real crystal may well be a semiconductor."], "on_the_method": {"caveats": ["The density of states at the Fermi level, averaged over about 0.1 eV, is 0.16 per eV per atom. Its spin polarisation is 74%, in favour of the majority spin. But vdW-DF2 puts europium's filled 4f states too high, which often closes a gap, and makes what is said of the two spins unreliable."]}}, "run_times": {"this_calculation": ["VASP, vdW-DF2 single point, 9 runs (spin-polarised): from 30 s (5 atoms, 48 k-points, light settings) to 3.7 min (10 atoms, 144 k-points, light settings) on 16 vCPUs, summing to 18 min.", "VASP, vdW-DF2 single point (20 atoms, 96 k-points, spin-polarised, light settings): 8.9 min on 32 vCPUs (AMD EPYC).", "The learned potential PET-OMat, finite-difference Hessian to precondition DFT's relaxation (5 atoms): 14 s on 4 vCPUs (AMD EPYC).", "VASP, vdW-DF2 relaxation (5 atoms, 196 k-points, spin-polarised, 3 steps): 2.2 min on 16 vCPUs (AMD EPYC).", "VASP, vdW-DF2 single point with band energies (5 atoms, 450 k-points, bands at 477 k-points, spin-polarised): 10 min on 16 vCPUs (AMD EPYC).", "Together these used 13 vCPU-hours."]}}